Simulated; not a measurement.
{"formula": "C36H34N4O4", "space_group": "P-1", "property": "effective masses", "method": {"name": "r²SCAN+rVV10 without spin–orbit coupling or phonons, as the bare bands' conductivity masses, averaged over each edge's carriers at 300 K", "program": "The DFT code and BoltzTraP2 26.3.1", "known_error": "We have no test on crystals of molecules or on bands as narrow as its electrons', whose masses depend strongly on the functional, and whose real carriers often hop as small polarons."}, "notes": ["A carrier's mass is the harmonic mean over directions.", "The distance to the next band is the least at one k-point, among the states within 0.1 eV of the edge.", "A density-of-states mass gives the effective density of states at 300 K, and can lie under the conductivity mass where a band isn't parabolic.", "Values are capped at 50 mₑ. A heavier mass is only rough, and the interpolation's noise can make it far too light.", "Coordinates of k are in the reciprocal axes of the conventional cell."], "caution": "The crystal's structure or ground state is in some doubt; see the notes after the results.", "values": {"electron_mass_mₑ": 33, "electron_masses_by_direction_mₑ": {"at 9° from the normal to the bc plane": 18, "at 7° from b": 41, "at 4° from the normal to the ab plane": "over 50"}, "electron_density_of_states_mass_mₑ": 12, "effective_density_of_conduction_states_at_300_K_per_cm3": 1e+21, "conduction_bottom_at": "zone-boundary point k = (0, 0.5, 0.5)", "distance_to_the_next_conduction_band_eV": 1.12, "hole_mass_mₑ": 2.7, "hole_masses_by_direction_mₑ": {"at 16° from the normal to the ac plane": 1.4, "at 5° from [101]": 3.4, "at 18° from [11−1]": 15}, "hole_density_of_states_mass_mₑ": 3.1, "effective_density_of_valence_states_at_300_K_per_cm3": 1.4e+20, "valence_top_at": "zone-boundary point k = (0.5, 0.5, 0.5)", "distance_to_the_next_valence_band_eV": 0.49}, "structure": {"cell": {"a": 7.586, "b": 10.197, "c": 11.086, "alpha": 62.38, "beta": 87.94, "gamma": 68.61}, "sites": [["C", "2i", 0.0266, 0.4532, 0.1817], ["C", "2i", 0.0469, 0.0328, 0.1011], ["C", "2i", 0.0623, 0.2774, 0.2586], ["C", "2i", 0.078, 0.8451, 0.0204], ["C", "2i", 0.0878, 0.0724, 0.2059], ["C", "2i", 0.1297, 0.8723, 0.1234], ["C", "2i", 0.1743, 0.1384, 0.6214], ["C", "2i", 0.1853, 0.2306, 0.679], ["C", "2i", 0.3063, 0.9786, 0.6732], ["C", "2i", 0.3277, 0.1672, 0.7895], ["C", "2i", 0.3603, 0.5917, 0.2738], ["C", "2i", 0.3798, 0.4675, 0.4071], ["C", "2i", 0.4119, 0.7311, 0.6518], ["C", "2i", 0.43, 0.607, 0.7852], ["C", "2i", 0.4587, 0.5521, 0.1781], ["C", "2i", 0.4485, 0.9146, 0.7853], ["C", "2i", 0.4584, 0.0087, 0.8415], ["C", "2i", 0.4921, 0.3088, 0.444], ["H", "2i", 0.0493, 0.4915, 0.2548], ["H", "2i", 0.0392, 0.7478, 0.6703], ["H", "2i", 0.0611, 0.188, 0.5369], ["H", "2i", 0.1264, 0.475, 0.1087], ["H", "2i", 0.0803, 0.3534, 0.6371], ["H", "2i", 0.1194, 0.4732, 0.8748], ["H", "2i", 0.1342, 0.7242, 0.035], ["H", "2i", 0.2081, 0.2038, 0.316], ["H", "2i", 0.2463, 0.7769, 0.3212], ["H", "2i", 0.2316, 0.957, 0.5095], ["H", "2i", 0.305, 0.4961, 0.4825], ["H", "2i", 0.3373, 0.2403, 0.8333], ["H", "2i", 0.3509, 0.6355, 0.8593], ["H", "2i", 0.4276, 0.0424, 0.0738], ["H", "2i", 0.4519, 0.647, 0.0758], ["H", "2i", 0.4468, 0.208, 0.1732], ["H", "2i", 0.4965, 0.786, 0.4527], ["O", "2i", 0.0365, 0.2305, 0.1577], ["O", "2i", 0.1612, 0.9736, 0.3261], ["N", "2i", 0.2509, 0.7496, 0.2438], ["N", "2i", 0.2918, 0.8918, 0.6105]], "relaxed_in": "r²SCAN+rVV10", "starting_structure": "a measured one from the Crystallography Open Database"}, "ground_state": {"method": "r²SCAN+rVV10", "program": "dft", "energy_above_hull_meV_per_atom": 173, "magnetic_order": "none"}, "notes_on_the_results": {"notes": ["Electrons, whose edge lies at the zone-boundary point k = (0, 0.5, 0.5): 17.6 mₑ at 9° from the normal to the bc plane, 40.9 at 7° from b and 91 at 4° from the normal to the ab plane, with a harmonic mean of 32.5. Their density-of-states mass, with all bands and valleys, is 11.7 mₑ. At the edge's own wavevector, the next band lies 1.27 eV higher. Among the states within 0.1 eV of the edge, that vertical distance falls to about 1.12 eV.", "The remaining notes are on the crystal's structure and ground state.", "Its volume ends 7% smaller than in the measured structure from which it began. The calculation leaves out thermal and zero-point expansion.", "In our tests on crystals of molecules, so narrow a gap in r²SCAN+rVV10 was typically 25 to 40% narrower than HSE06's, which may itself be too narrow."]}, "run_times": {"this_property": ["r²SCAN+rVV10 single point with band energies, 5 runs (78 atoms, 18 k-points): from 40 s (bands at 42 k-points) to 1.8 min (bands at 320 k-points) on 16 vCPUs (Intel Xeon), summing to 7.0 min.", "BoltzTraP2, band interpolation and Boltzmann transport (78 atoms, 2 bands, 520 irreducible k-points): 5 s on 4 vCPUs (AMD EPYC).", "Together these used 1.9 vCPU-hours."]}}